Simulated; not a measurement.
{"formula": "La5Ag4Zn", "space_group": "P4/mmm", "property": "electric field gradients and quadrupole couplings", "method": {"name": "r²SCAN", "program": "dft", "known_error": "In our tests on 74 crystals, 83 quadrupole couplings of various elements lay typically 10% from the measured ones, and within 25% four times in five, though small ones can be far off."}, "notes": ["The gradients are for atoms at rest. Vzz is the tensor's principal value of largest size. A coupling is the size of eQVzz/h, for the isotope's tabulated quadrupole moment Q (Stone, IAEA, INDC(NDS)-0833, 2021). A site's number counts its element's sites in the structure's order."], "caution": "Some of these results are doubtful; see the notes after them.", "structure": {"cell": {"a": 3.797, "c": 19.07}, "sites": [["La", "1a", 0, 0, 0], ["La", "2g", 0, 0, 0.2016], ["La", "2g", 0, 0, 0.4051], ["Ag", "2h", 0.5, 0.5, 0.1005], ["Ag", "2h", 0.5, 0.5, 0.3026], ["Zn", "1d", 0.5, 0.5, 0.5]], "relaxed_in": "r²SCAN", "starting_structure": "a calculated one from the Alexandria database"}, "values": {"sites": {"La1": {"Vzz_1e21_V_per_m2": -0.43, "asymmetry": 0.0, "Vzz_axis": "along c", "isotope": "139La", "quadrupole_coupling_size_MHz": 2.14, "highest_NQR_line_MHz": 0.459}, "La2": {"Vzz_1e21_V_per_m2": -1.91, "asymmetry": 0.0, "Vzz_axis": "along c", "isotope": "139La", "quadrupole_coupling_size_MHz": 9.54, "highest_NQR_line_MHz": 2.04}, "La3": {"Vzz_1e21_V_per_m2": 3.2, "asymmetry": 0.0, "Vzz_axis": "along c (towards a neighbouring La)", "isotope": "139La", "quadrupole_coupling_size_MHz": 15.9, "highest_NQR_line_MHz": 3.42}, "Ag1": {"Vzz_1e21_V_per_m2": null}, "Ag2": {"Vzz_1e21_V_per_m2": null}, "Zn": {"Vzz_1e21_V_per_m2": 0.94, "asymmetry": 0.0, "isotope": "67Zn", "quadrupole_coupling_size_MHz": 2.77, "highest_NQR_line_MHz": 0.83}}}, "ground_state": {"method": "r²SCAN", "program": "dft", "energy_above_hull_meV_per_atom": 5, "magnetic_order": "none"}, "notes_on_the_results": {"notes": ["In 10²¹ V/m², Vzz comes out as +0.06 (asymmetry 0.00) at Ag1 and −0.23 (asymmetry 0.00) at Ag2. That isn't given as a value, since it changes much with the k-points.", "At La1, a coarser mesh of k-points changes the gradient by 7%.", "At Zn, a coarser mesh of k-points may change the gradient by up to a quarter, or by 0.04 × 10²¹ V/m² where it is small."]}, "run_times": {"this_property": ["r²SCAN single point with electric field gradients, 2 runs (10 atoms): 15 s (676 k-points) and 19 s (1,350 k-points) on 16 vCPUs (AMD EPYC)."]}}